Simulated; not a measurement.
{"formula": "SnNb2O6", "space_group": "C2/c", "property": "an insulator's gap by self-consistent GW, the same whatever the starting functional", "method": {"name": "QSGW, starting from the crystal as relaxed in r²SCAN", "program": "VASP 6.6.1; our DFT code", "as_run": ["QSGW, by VASP on top of our DFT code's G₀W₀, on the structure that r²SCAN relaxed in our DFT code, without spin–orbit coupling or phonons. Starting from HSE06, the levels and orbitals are iterated in both G and the screening."], "by_quantity": ["band gap, least direct gap: QSGW"], "in_general": "Quasiparticle self-consistent GW iterates the levels and orbitals until they reproduce themselves, so it doesn't depend on the starting functional. Its screening lacks the attraction between electrons and holes and is too weak, so its gaps were 0.55 eV wider than measured ones on average over 154 crystals (Großmann and colleagues, 2025). Spin–orbit coupling and phonons, which both narrow gaps, are left out. Our DFT code calculates the first step and VASP the further cycles. Our own scripts extrapolate the first step in plane waves and k-points, add the cycles' change, corrected for their coarse mesh, and interpolate onto denser bands."}, "notes": ["QSGW, by VASP on top of our DFT code's G₀W₀, on the structure that r²SCAN relaxed in our DFT code, without spin–orbit coupling or phonons. Starting from HSE06, the levels and orbitals are iterated in both G and the screening."], "structure": {"cell": {"a": 17.168, "b": 4.892, "c": 5.586, "beta": 91.4}, "sites": [["Sn", "4e", 0, 0.2273, 0.25], ["Nb", "8f", 0.1699, 0.2407, 0.6749], ["O", "8f", 0.0729, 0.0804, 0.5931], ["O", "8f", 0.1435, 0.4605, 0.9267], ["O", "8f", 0.2192, 0.0607, 0.3508]], "relaxed_in": "r²SCAN", "starting_structure": "a measured one from the Crystallography Open Database"}, "values": {"band_gap_by_QSGW_in_eV": 3.5, "least_direct_gap_by_QSGW_in_eV": 3.66}, "notes_on_the_results": {"notes": ["Band gap by QSGW: 3.50 eV, indirect, from the zone-boundary point k = (1, 0, 0) to a point near k = (0.98, 0.27, −0.14). The least direct gap is 3.66 eV, at a point near k = (1, 0.19, −0.08). Here k is in the reciprocal axes of the conventional cell.", "Between the two edge states HSE06 gives a gap of 2.51 eV, one step of GW from it gives 3.30 and QSGW gives 3.50.", "Spin–orbit coupling changes r²SCAN's gap by under 0.02 eV, which isn't included."], "on_the_method": {"caveats": ["The numerical error is about ±0.19 eV, its largest part from the wide broadening with which the cycles were run."], "uncertainty_of_the_calculation": {"band gap": "0.19 eV"}}}, "run_times": {"this_calculation": ["Our DFT code, G₀W₀@HSE06 quasiparticle energies with their ground state, 2 runs (18 atoms, 609 bands, 100 eV screening cutoff): 28 s (15 k-points) and 39 s (25 k-points) on 16 vCPUs (Intel Xeon).", "Our DFT code, G₀W₀@r²SCAN quasiparticle energies with their ground state, 2 runs (18 atoms, 2×2×2 k-mesh): 25 s (609 bands, 100 eV screening cutoff) and 49 s (657 bands, 105 eV screening cutoff) on 4 vCPUs (AMD EPYC).", "Our DFT code, G₀W₀@r²SCAN quasiparticle energies with their ground state (18 atoms, 2×2×2 k-mesh, 1,213 bands, 165 eV screening cutoff): 33 s on 16 vCPUs (AMD EPYC).", "Our DFT code, G₀W₀@r²SCAN quasiparticle energies with their ground state (18 atoms, 2×2×2 k-mesh, 2,316 bands, 260 eV screening cutoff): 63 s on 60 vCPUs (AMD EPYC).", "Our DFT code, r²SCAN single point with band energies, 3 runs (18 atoms, 36 k-points): from 7 s (bands at 2 k-points) to 9 s (bands at 3 k-points) on 4 vCPUs (AMD EPYC), summing to 24 s.", "Our DFT code, r²SCAN+SOC single point with band energies (18 atoms, 36 k-points, with a search for the band edges over many further k-points): 14 s on 16 vCPUs (AMD EPYC)."]}}